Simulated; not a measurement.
{"subject": "A step of wet etching: the Si–O bond of SiF₃–OSi(OH)₃, attacked in water by water, helped by H₂PO₄⁻, with 3 further water molecules", "context": "The cluster is a free molecule that stands for one site of SiO₂, with no lattice to hold it. The etchant is met in phosphate buffers. Clusters and etchants are crossed systematically, so this needn't be a workable etch, and one step's rate isn't a film's etch rate.", "cluster_smiles": "O[Si](O)(O)[O:2][Si:1](F)(F)F", "etchant_smiles": "[OH2:3].[O-]P(O)(O)=O", "numbered_atoms": "1 is the centre, 2 leaves it, and 3 or an atom like it attacks. Protons on N, O, S and halogens are free to move, so the names are of the starting forms.", "total_charge": -1, "method": {"search": "A learned potential (OrbMol-v2), with a correction for the solvent that we fitted to DFT, searched at random for the complexes, intermediates and saddles, with protons passing directly or by way of the other molecules. It kept only paths on which the named etchant breaks the named bond, though a water may bind the centre too, and which leave the cluster's other bonds whole. So an attack by another of the molecules, on another bond or on a capping group may be faster. Most of that search ran on a quicker network that we taught to copy the potential, which then refined the lowest. All structures are closed shells, so no path by way of radicals, or of the solid's own electrons and holes, was searched.", "structures_and_vibrations": "B3LYP-D4 in PySCF, in a C-PCM continuum of water with SMD's radii (but at least 2 Å for metals), then converged the lowest candidates, followed each saddle downhill to both its ends by relaxations in short steps, and gave the vibrations, by differences of its forces. Its basis is def2-SVP on H to F, and def2-TZVP on heavier atoms without the main groups' f functions, with diffuse functions on N, chalcogens and halogens. Every structure, vibration and energy here is from DFT or beyond. ", "energies": "Final energies are single points by PySCF, in the def2-TZVPD basis with density fitting, in SMD's continuum of water at 25 °C, with SMD18's radii for Br and I and at least 2 Å for each metal. Elements past Kr have def2's scalar-relativistic core potentials, and there is no other relativity, no spin–orbit coupling and no counterpoise correction. The second continuum is C-PCM, with 1.2 times the van der Waals radii (1.32 Å for H, and at least 2.4 Å for metals) and no surface tensions. The values in a vacuum are on the same structures. There most ions with two or more negative charges don't bind their last electrons, which only the basis holds in. CCSD(T) is a composite estimate of its basis limit in a vacuum, with ωB97M-V's solvation energy added: Hartree–Fock in quadruple zeta, MP2's correlation extrapolated from triple and quadruple zeta (both by PySCF), and Psi4's DLPNO-CCSD(T) less its local MP2 in triple zeta, with its normal cut-offs, but for a tight one on pairs and looser ones on triples. The bases are jun-cc-pV(n+d)Z for H, B to F and Al to Cl, cc-pwCVnZ for the d block, and aug-cc-pwCVnZ less its highest diffuse shell for the heavier p block, with core potentials from Cu on. The d block's outer cores and the heavier p block's d shells are correlated, and other cores are frozen. On 14 small reactions of ours, the local approximation was 0.014 eV (0.6% of their mean size) from canonical CCSD(T) on average, and at most 0.04 eV (3%), and bound every complex a little too weakly.", "charges_and_bond_orders": "Charges, Wiberg's bond orders (both in intrinsic atomic orbitals) and frontier levels are ωB97M-V's in SMD. Atoms are numbered by their lines in that point's own structure, and angles are in degrees.", "free_energies": "A free energy adds to each method's energy the zero-point and thermal terms of a rigid rotor and harmonic oscillator, with Grimme's free-rotor entropy for soft modes, at 1 mol/L. Each state is the lowest arrangement that was found for it, with no symmetry number or entropy of conformers, so values are for one bond. Changes of conformer and of hydrogen bonds, the moves of protons away from an intermediate's centre or within the reactants' and products' complexes, and a metal's uptake of water are all taken to be fast.", "barriers_and_rates": "The barrier is the largest rise in free energy along the path, from the separate reactants, their complex, or any intermediate that is reached before that rise's top. B3LYP-D4, with estimated thermal terms, judges which minima off the path are so reached. But where such a minimum seemed deep enough to raise the barrier, and its way in lay within about 30 kJ/mol of that top, ωB97M-V at 25 °C settles it for all methods. Every method's barrier is along the path that is lowest by ωB97M-V, which needn't be its own lowest. Rates are Eyring's, with no tunnelling or recrossing. The continuum is that of pure water at 25 °C at every temperature, which is a rough stand-in for a hot or concentrated bath, and its own entropy is counted in the energy. Bringing molecules together costs a gas's entropy here, so a barrier from the separate reactants probably grows too fast with temperature, by roughly 15 kJ/mol in 100 K, and these rates give no reliable activation energy."}, "known_errors": "These calculations missed their check against measurements, in every method. On 31 measured rates of molecules in water, ωB97M-V's barriers are 13 kJ/mol (17%) off on average, which is over a hundredfold in rate. It orders 49 of 53 clearly different pairs of molecules' rates rightly, but its differences are about as far off as the measured ones are large. Against 19 etch rates of Si, Ge and their compounds, each taken as one site's barrier, it's 27 kJ/mol (30%) off, and orders only 16 of 21 clear pairs rightly, so it doesn't predict selectivities. Its 22 activation energies are 30 kJ/mol (51%) too low on average. No molecule tested an oxidation, fluoride's attack on Si, or any bond of Si or Ge but Si–O, and nothing tested HfO₂, ZrO₂, a low-k film or any III–V compound but AlN. For Si–O bonds, ωB97M-V's barriers are 13 kJ/mol (19%) too high on average for four methylsiloxanes with H₃O⁺ and OH⁻, but 30 (30%) too low against six etch rates of silica. Water's own path also runs in such a bath, so a barrier above water's doesn't mean that this etchant slows the step. In our own tests, three new searches in place of the one, with an earlier and less thorough way of following them up, moved 102 barriers by 4 kJ/mol (6%) on average, 13 of them by over 10, and by at most 26. Converging and vibrating the structures again in a triple-zeta basis on every atom moved 21 smaller cases' barriers by 1.2 kJ/mol (1.4%) on average, and by at most 4. The forces leave out the grid's response. Adding it, on a finer grid, moved 34 structures' free energies by 0.3 kJ/mol on average (0.4% of a typical barrier), and by at most 3.", "separate_reactants": {"about": "The zero of every level is the cluster alone at 1 mol/L, and the etchant together with its waters at 1 mol/L, each in the continuum.", "cluster": {"centre": "Si6", "centre's_charge": 2.16, "centre's_neighbours": [{"atoms": "Si6–O5", "group": "O(Si), which leaves", "length_ang": 1.58, "bond_order": 0.79, "charge": -1.03, "hydrogen_bonds_accepted": 0}, {"atoms": "Si6–F7", "group": "F", "length_ang": 1.584, "bond_order": 0.66, "charge": -0.57, "hydrogen_bonds_accepted": 0, "angle_from_the_leaving_atom": 112}, {"atoms": "Si6–F8", "group": "F", "length_ang": 1.582, "bond_order": 0.67, "charge": -0.57, "hydrogen_bonds_accepted": 0, "angle_from_the_leaving_atom": 111}, {"atoms": "Si6–F9", "group": "F", "length_ang": 1.584, "bond_order": 0.66, "charge": -0.57, "hydrogen_bonds_accepted": 0, "angle_from_the_leaving_atom": 112}], "highest_filled_eV": -11.769, "lowest_empty_eV": 0.443, "imaginary_modes_counted_as_real_per_cm": ["36i"]}, "etchant_with_its_waters": {"molecules": "H₂PO₄⁻ + 4 H₂O", "highest_filled_eV": -10.223}}, "mechanism": "associative: the centre takes a new group, and the bond breaks afterwards", "lowest_path_found": [{"point": "the reactants' complex", "molecules": "Si₂H₃O₄F₃ + H₂PO₄⁻ + 4 H₂O", "free_energy_at_25_C_kJ_per_mol": {"ωB97M-V": -0.1, "PBE0-D3(BJ)": -6.6, "r²SCAN-D4": -8.1, "LC-ωPBE-D3(BJ)": -2.7, "ωB97M-V in C-PCM": -3.6}, "energy_without_thermal_terms_by_ωB97M-V_kJ_per_mol": -57.2, "centre": "Si6", "centre's_charge": 2.13, "centre's_neighbours": [{"atoms": "Si6–O5", "group": "O(Si), which leaves", "length_ang": 1.569, "bond_order": 0.8, "charge": -1.02, "hydrogen_bonds_accepted": 0}, {"atoms": "Si6–F7", "group": "F", "length_ang": 1.584, "bond_order": 0.66, "charge": -0.56, "hydrogen_bonds_accepted": 0, "angle_from_the_leaving_atom": 115}, {"atoms": "Si6–F8", "group": "F", "length_ang": 1.594, "bond_order": 0.65, "charge": -0.57, "hydrogen_bonds_accepted": 0, "angle_from_the_leaving_atom": 110}, {"atoms": "Si6–F9", "group": "F", "length_ang": 1.585, "bond_order": 0.66, "charge": -0.57, "hydrogen_bonds_accepted": 0, "angle_from_the_leaving_atom": 114}], "imaginary_modes_counted_as_real_per_cm": ["8i"]}, {"point": "saddle 1", "what": "Between the two ends of its descents, Si6–O16 forms.", "unstable_mode_per_cm": "56, which isn't imaginary", "that_mode_mostly_changes": ["Si6–O16"], "free_energy_at_25_C_kJ_per_mol": {"ωB97M-V": 8.6, "PBE0-D3(BJ)": 6.6, "r²SCAN-D4": 3.3, "LC-ωPBE-D3(BJ)": 9.4, "ωB97M-V in C-PCM": 5.0}, "energy_without_thermal_terms_by_ωB97M-V_kJ_per_mol": -56.0, "centre": "Si6", "centre's_charge": 2.09, "centre's_neighbours": [{"atoms": "Si6–O5", "group": "O(Si), which leaves", "length_ang": 1.59, "bond_order": 0.77, "charge": -1.03, "hydrogen_bonds_accepted": 0}, {"atoms": "Si6–F7", "group": "F", "length_ang": 1.595, "bond_order": 0.64, "charge": -0.57, "hydrogen_bonds_accepted": 0, "angle_from_the_leaving_atom": 119}, {"atoms": "Si6–F8", "group": "F", "length_ang": 1.622, "bond_order": 0.61, "charge": -0.6, "hydrogen_bonds_accepted": 0, "angle_from_the_leaving_atom": 104}, {"atoms": "Si6–F9", "group": "F", "length_ang": 1.596, "bond_order": 0.65, "charge": -0.57, "hydrogen_bonds_accepted": 0, "angle_from_the_leaving_atom": 117}, {"atoms": "Si6–O16", "group": "OH₂", "length_ang": 2.353, "bond_order": 0.19, "charge": -0.72, "hydrogen_bonds_accepted": 1, "angle_from_the_leaving_atom": 84}]}, {"point": "intermediate 1", "what": "an adduct", "molecules": "Si₂H₅O₅F₃ + H₂PO₄⁻ + 3 H₂O", "free_energy_at_25_C_kJ_per_mol": {"ωB97M-V": -8.4, "PBE0-D3(BJ)": -11.4, "r²SCAN-D4": -16.1, "LC-ωPBE-D3(BJ)": -12.3, "ωB97M-V in C-PCM": -11.5}, "energy_without_thermal_terms_by_ωB97M-V_kJ_per_mol": -79.9, "centre": "Si6", "centre's_charge": 2.04, "centre's_neighbours": [{"atoms": "Si6–O5", "group": "O(Si), which leaves", "length_ang": 1.629, "bond_order": 0.7, "charge": -1.03, "hydrogen_bonds_accepted": 0}, {"atoms": "Si6–F7", "group": "F", "length_ang": 1.626, "bond_order": 0.61, "charge": -0.59, "hydrogen_bonds_accepted": 0, "angle_from_the_leaving_atom": 118}, {"atoms": "Si6–F8", "group": "F", "length_ang": 1.67, "bond_order": 0.56, "charge": -0.62, "hydrogen_bonds_accepted": 0, "angle_from_the_leaving_atom": 96}, {"atoms": "Si6–F9", "group": "F", "length_ang": 1.635, "bond_order": 0.59, "charge": -0.59, "hydrogen_bonds_accepted": 0, "angle_from_the_leaving_atom": 119}, {"atoms": "Si6–O16", "group": "OH₂", "length_ang": 1.846, "bond_order": 0.44, "charge": -0.73, "hydrogen_bonds_accepted": 0, "angle_from_the_leaving_atom": 91}]}, {"point": "saddle 2", "what": "Between the two ends of its descents, H25 moves from O18 to O14.", "unstable_mode_per_cm": "576i", "that_mode_mostly_changes": ["O18–H25", "O14–H25"], "free_energy_at_25_C_kJ_per_mol": {"ωB97M-V": -10.9, "PBE0-D3(BJ)": -16.5, "r²SCAN-D4": -21.4, "LC-ωPBE-D3(BJ)": -17.9, "ωB97M-V in C-PCM": -12.6}, "energy_without_thermal_terms_by_ωB97M-V_kJ_per_mol": -67.4, "note": "By ωB97M-V, with the thermal terms, it lies under a neighbouring minimum, and so is no barrier from that side.", "centre": "Si6", "centre's_charge": 2.03, "centre's_neighbours": [{"atoms": "Si6–O5", "group": "O(Si), which leaves", "length_ang": 1.631, "bond_order": 0.69, "charge": -1.03, "hydrogen_bonds_accepted": 0}, {"atoms": "Si6–F7", "group": "F", "length_ang": 1.65, "bond_order": 0.57, "charge": -0.58, "hydrogen_bonds_accepted": 1, "angle_from_the_leaving_atom": 123}, {"atoms": "Si6–F8", "group": "F", "length_ang": 1.632, "bond_order": 0.6, "charge": -0.6, "hydrogen_bonds_accepted": 0, "angle_from_the_leaving_atom": 122}, {"atoms": "Si6–F9", "group": "F", "length_ang": 1.681, "bond_order": 0.54, "charge": -0.63, "hydrogen_bonds_accepted": 0, "angle_from_the_leaving_atom": 94}, {"atoms": "Si6–O18", "group": "OH", "length_ang": 1.796, "bond_order": 0.5, "charge": -0.79, "hydrogen_bonds_accepted": 1, "angle_from_the_leaving_atom": 88}], "other_changing_bonds": [{"atoms": "O14–H25", "length_ang": 1.188, "bond_order": 0.43}, {"atoms": "O18–H25", "length_ang": 1.221, "bond_order": 0.4}]}, {"point": "intermediate 2", "what": "an adduct", "molecules": "Si₂H₄O₅F₃⁻ + H₃PO₄ + 3 H₂O", "free_energy_at_25_C_kJ_per_mol": {"ωB97M-V": -25.6, "PBE0-D3(BJ)": -28.5, "r²SCAN-D4": -33.7, "LC-ωPBE-D3(BJ)": -28.2, "ωB97M-V in C-PCM": -32.2}, "energy_without_thermal_terms_by_ωB97M-V_kJ_per_mol": -97.0, "centre": "Si6", "centre's_charge": 2.0, "centre's_neighbours": [{"atoms": "Si6–O5", "group": "O(Si), which leaves", "length_ang": 1.659, "bond_order": 0.67, "charge": -1.03, "hydrogen_bonds_accepted": 0}, {"atoms": "Si6–F7", "group": "F", "length_ang": 1.709, "bond_order": 0.49, "charge": -0.64, "hydrogen_bonds_accepted": 0, "angle_from_the_leaving_atom": 92}, {"atoms": "Si6–F8", "group": "F", "length_ang": 1.636, "bond_order": 0.6, "charge": -0.6, "hydrogen_bonds_accepted": 0, "angle_from_the_leaving_atom": 118}, {"atoms": "Si6–F9", "group": "F", "length_ang": 1.722, "bond_order": 0.48, "charge": -0.62, "hydrogen_bonds_accepted": 1, "angle_from_the_leaving_atom": 90}, {"atoms": "Si6–O10", "group": "OH", "length_ang": 1.671, "bond_order": 0.69, "charge": -0.89, "hydrogen_bonds_accepted": 1, "angle_from_the_leaving_atom": 120}]}, {"point": "saddle 3", "what": "Between the two ends of its descents, H24 moves from O13 to O5.", "unstable_mode_per_cm": "282i", "that_mode_mostly_changes": ["O13–H24", "O5–H24"], "free_energy_at_25_C_kJ_per_mol": {"ωB97M-V": 14.1, "PBE0-D3(BJ)": 12.6, "r²SCAN-D4": 7.6, "LC-ωPBE-D3(BJ)": 10.0, "ωB97M-V in C-PCM": 19.7}, "energy_without_thermal_terms_by_ωB97M-V_kJ_per_mol": -48.5, "note": "By ωB97M-V, with the thermal terms, it lies under a neighbouring minimum, and so is no barrier from that side.", "centre": "Si6", "centre's_charge": 2.02, "centre's_neighbours": [{"atoms": "Si6–O5", "group": "OH(Si), which leaves", "length_ang": 1.866, "bond_order": 0.43, "charge": -0.9, "hydrogen_bonds_accepted": 0}, {"atoms": "Si6–F7", "group": "F", "length_ang": 1.634, "bond_order": 0.59, "charge": -0.59, "hydrogen_bonds_accepted": 0, "angle_from_the_leaving_atom": 88}, {"atoms": "Si6–F8", "group": "F", "length_ang": 1.666, "bond_order": 0.55, "charge": -0.63, "hydrogen_bonds_accepted": 0, "angle_from_the_leaving_atom": 176}, {"atoms": "Si6–F9", "group": "F", "length_ang": 1.633, "bond_order": 0.59, "charge": -0.59, "hydrogen_bonds_accepted": 0, "angle_from_the_leaving_atom": 86}, {"atoms": "Si6–O18", "group": "OH", "length_ang": 1.641, "bond_order": 0.76, "charge": -0.92, "hydrogen_bonds_accepted": 0, "angle_from_the_leaving_atom": 91}], "other_changing_bonds": [{"atoms": "O5–H24", "length_ang": 1.136, "bond_order": 0.48}, {"atoms": "O13–H24", "length_ang": 1.28, "bond_order": 0.34}]}, {"point": "intermediate 3", "what": "an adduct", "molecules": "Si₂H₅O₅F₃ + H₂PO₄⁻ + 3 H₂O", "free_energy_at_25_C_kJ_per_mol": {"ωB97M-V": 17.5, "PBE0-D3(BJ)": 16.4, "r²SCAN-D4": 12.5, "LC-ωPBE-D3(BJ)": 14.1, "ωB97M-V in C-PCM": 22.9}, "energy_without_thermal_terms_by_ωB97M-V_kJ_per_mol": -49.3, "centre": "Si6", "centre's_charge": 2.03, "centre's_neighbours": [{"atoms": "Si6–O5", "group": "OH(Si), which leaves", "length_ang": 1.906, "bond_order": 0.39, "charge": -0.87, "hydrogen_bonds_accepted": 0}, {"atoms": "Si6–F7", "group": "F", "length_ang": 1.628, "bond_order": 0.59, "charge": -0.59, "hydrogen_bonds_accepted": 0, "angle_from_the_leaving_atom": 87}, {"atoms": "Si6–F8", "group": "F", "length_ang": 1.66, "bond_order": 0.56, "charge": -0.63, "hydrogen_bonds_accepted": 0, "angle_from_the_leaving_atom": 176}, {"atoms": "Si6–F9", "group": "F", "length_ang": 1.629, "bond_order": 0.59, "charge": -0.58, "hydrogen_bonds_accepted": 0, "angle_from_the_leaving_atom": 85}, {"atoms": "Si6–O18", "group": "OH", "length_ang": 1.635, "bond_order": 0.77, "charge": -0.92, "hydrogen_bonds_accepted": 0, "angle_from_the_leaving_atom": 90}]}, {"point": "saddle 4", "what": "Between the two ends of its descents, Si6–O5 breaks.", "unstable_mode_per_cm": "137i", "that_mode_mostly_changes": ["O5–Si6"], "free_energy_at_25_C_kJ_per_mol": {"ωB97M-V": 20.0, "PBE0-D3(BJ)": 20.5, "r²SCAN-D4": 16.0, "LC-ωPBE-D3(BJ)": 20.6, "ωB97M-V in C-PCM": 24.0}, "energy_without_thermal_terms_by_ωB97M-V_kJ_per_mol": -47.6, "centre": "Si6", "centre's_charge": 2.05, "centre's_neighbours": [{"atoms": "Si6–O5", "group": "OH(Si), which leaves", "length_ang": 2.18, "bond_order": 0.25, "charge": -0.87, "hydrogen_bonds_accepted": 0}, {"atoms": "Si6–F7", "group": "F", "length_ang": 1.604, "bond_order": 0.63, "charge": -0.58, "hydrogen_bonds_accepted": 0, "angle_from_the_leaving_atom": 82}, {"atoms": "Si6–F8", "group": "F", "length_ang": 1.632, "bond_order": 0.59, "charge": -0.61, "hydrogen_bonds_accepted": 0, "angle_from_the_leaving_atom": 176}, {"atoms": "Si6–F9", "group": "F", "length_ang": 1.609, "bond_order": 0.62, "charge": -0.57, "hydrogen_bonds_accepted": 0, "angle_from_the_leaving_atom": 81}, {"atoms": "Si6–O18", "group": "OH", "length_ang": 1.618, "bond_order": 0.79, "charge": -0.91, "hydrogen_bonds_accepted": 1, "angle_from_the_leaving_atom": 85}]}, {"point": "the products' complex", "molecules": "SiH₃O₂F₃ + SiH₄O₄ + H₂PO₄⁻ + 2 H₂O", "free_energy_at_25_C_kJ_per_mol": {"ωB97M-V": 3.3, "PBE0-D3(BJ)": -1.4, "r²SCAN-D4": -3.4, "LC-ωPBE-D3(BJ)": 0.1, "ωB97M-V in C-PCM": 6.4}, "energy_without_thermal_terms_by_ωB97M-V_kJ_per_mol": -69.8, "centre": "Si6", "centre's_charge": 2.04, "centre's_neighbours": [{"atoms": "Si6–O5", "group": "OH(Si), which leaves", "length_ang": 4.071, "bond_order": 0, "charge": -0.94, "hydrogen_bonds_accepted": 0}, {"atoms": "Si6–F7", "group": "F", "length_ang": 1.674, "bond_order": 0.55, "charge": -0.63, "hydrogen_bonds_accepted": 0}, {"atoms": "Si6–F8", "group": "F", "length_ang": 1.627, "bond_order": 0.6, "charge": -0.59, "hydrogen_bonds_accepted": 0}, {"atoms": "Si6–F9", "group": "F", "length_ang": 1.624, "bond_order": 0.61, "charge": -0.6, "hydrogen_bonds_accepted": 0}, {"atoms": "Si6–O16", "group": "OH₂", "length_ang": 1.805, "bond_order": 0.47, "charge": -0.73, "hydrogen_bonds_accepted": 0}, {"atoms": "Si6–O18", "group": "OH", "length_ang": 1.674, "bond_order": 0.67, "charge": -0.86, "hydrogen_bonds_accepted": 2}]}], "barrier": {"at_25_C_kJ_per_mol": {"ωB97M-V": 45.6, "PBE0-D3(BJ)": 49.0, "r²SCAN-D4": 49.7, "LC-ωPBE-D3(BJ)": 48.7, "ωB97M-V in C-PCM": 56.2}, "range_over_the_methods_kJ_per_mol": 10.6, "that_range_as_percent_of_ωB97M-V's_barrier": 23, "by_ωB97M-V_it_runs": "from intermediate 2 to saddle 4", "its_parts_by_ωB97M-V_kJ_per_mol": {"energy_in_a_vacuum": 115.1, "the_continuum": -65.6, "zero_point_energy": -1.8, "thermal_enthalpy": 1.3, "minus_T_times_entropy": -3.4}, "the_same_rise_by_the_structures'_B3LYP-D4_kJ_per_mol": 43.3}, "rates": [{"celsius": 25, "barrier_by_ωB97M-V_kJ_per_mol": 45.6, "log10_of_the_rate_per_second_with_1_mol_per_L_of_etchant": {"ωB97M-V": 4.8, "PBE0-D3(BJ)": 4.2, "r²SCAN-D4": 4.1, "LC-ωPBE-D3(BJ)": 4.3, "ωB97M-V in C-PCM": 3.0}, "log10_of_the_dilute_rate_constant_from_the_separate_reactants_by_ωB97M-V_L_per_mol_s": 9.3}, {"celsius": 80, "barrier_by_ωB97M-V_kJ_per_mol": 45.2, "log10_of_the_rate_per_second_with_1_mol_per_L_of_etchant": {"ωB97M-V": 6.2, "PBE0-D3(BJ)": 5.7, "r²SCAN-D4": 5.6, "LC-ωPBE-D3(BJ)": 5.7, "ωB97M-V in C-PCM": 4.6}}, {"celsius": 160, "barrier_by_ωB97M-V_kJ_per_mol": 49.3, "log10_of_the_rate_per_second_with_1_mol_per_L_of_etchant": {"ωB97M-V": 7.0, "PBE0-D3(BJ)": 7.0, "r²SCAN-D4": 7.1, "LC-ωPBE-D3(BJ)": 6.9, "ωB97M-V in C-PCM": 6.3}}], "another_path": {"mechanism": "associative: the centre takes a new group, and the bond breaks afterwards", "points": ["the reactants' complex", "saddle 1", "intermediate 1", "saddle 2", "intermediate 2", {"point": "saddle 5", "what": "Between the two ends of its descents, Si6–O16 forms and H24 moves from O13 to O18.", "unstable_mode_per_cm": "75i", "that_mode_mostly_changes": ["Si6–O16"], "free_energy_at_25_C_kJ_per_mol": {"ωB97M-V": 16.2, "PBE0-D3(BJ)": 20.1, "r²SCAN-D4": 13.6, "LC-ωPBE-D3(BJ)": 15.4, "ωB97M-V in C-PCM": 15.0}, "energy_without_thermal_terms_by_ωB97M-V_kJ_per_mol": -52.4, "centre": "Si6", "centre's_charge": 2.0, "centre's_neighbours": [{"atoms": "Si6–O5", "group": "O(Si), which leaves", "length_ang": 1.727, "bond_order": 0.57, "charge": -1.01, "hydrogen_bonds_accepted": 1}, {"atoms": "Si6–F7", "group": "F", "length_ang": 1.687, "bond_order": 0.54, "charge": -0.63, "hydrogen_bonds_accepted": 0, "angle_from_the_leaving_atom": 169}, {"atoms": "Si6–F8", "group": "F", "length_ang": 1.665, "bond_order": 0.56, "charge": -0.59, "hydrogen_bonds_accepted": 1, "angle_from_the_leaving_atom": 90}, {"atoms": "Si6–F9", "group": "F", "length_ang": 1.631, "bond_order": 0.59, "charge": -0.61, "hydrogen_bonds_accepted": 0, "angle_from_the_leaving_atom": 96}, {"atoms": "Si6–O16", "group": "OH₂", "length_ang": 3.051, "bond_order": 0.05, "charge": -0.81, "hydrogen_bonds_accepted": 0, "angle_from_the_leaving_atom": 87}, {"atoms": "Si6–O18", "group": "OH", "length_ang": 1.701, "bond_order": 0.64, "charge": -0.84, "hydrogen_bonds_accepted": 1, "angle_from_the_leaving_atom": 88}], "other_changing_bonds": [{"atoms": "O13–H24", "length_ang": 1.037, "bond_order": 0.63}, {"atoms": "O18–H24", "length_ang": 1.49, "bond_order": 0.2}]}, {"point": "intermediate 4", "what": "an adduct", "molecules": "Si₂H₇O₆F₃ + H₂PO₄⁻ + 2 H₂O", "free_energy_at_25_C_kJ_per_mol": {"ωB97M-V": -9.7, "PBE0-D3(BJ)": -4.2, "r²SCAN-D4": -14.1, "LC-ωPBE-D3(BJ)": -13.5, "ωB97M-V in C-PCM": -10.7}, "energy_without_thermal_terms_by_ωB97M-V_kJ_per_mol": -84.8, "centre": "Si6", "centre's_charge": 1.96, "centre's_neighbours": [{"atoms": "Si6–O5", "group": "O(Si), which leaves", "length_ang": 1.741, "bond_order": 0.55, "charge": -1.02, "hydrogen_bonds_accepted": 1}, {"atoms": "Si6–F7", "group": "F", "length_ang": 1.682, "bond_order": 0.53, "charge": -0.64, "hydrogen_bonds_accepted": 0, "angle_from_the_leaving_atom": 173}, {"atoms": "Si6–F8", "group": "F", "length_ang": 1.687, "bond_order": 0.52, "charge": -0.62, "hydrogen_bonds_accepted": 0, "angle_from_the_leaving_atom": 92}, {"atoms": "Si6–F9", "group": "F", "length_ang": 1.673, "bond_order": 0.54, "charge": -0.63, "hydrogen_bonds_accepted": 0, "angle_from_the_leaving_atom": 94}, {"atoms": "Si6–O16", "group": "OH₂", "length_ang": 1.856, "bond_order": 0.42, "charge": -0.69, "hydrogen_bonds_accepted": 0, "angle_from_the_leaving_atom": 88}, {"atoms": "Si6–O18", "group": "OH₂", "length_ang": 1.872, "bond_order": 0.42, "charge": -0.7, "hydrogen_bonds_accepted": 0, "angle_from_the_leaving_atom": 90}], "imaginary_modes_counted_as_real_per_cm": ["30i"]}, {"point": "saddle 6", "what": "Between the two ends of its descents, H24 moves from O13 to O5 and H30 moves from O18 to O15.", "unstable_mode_per_cm": "433i", "that_mode_mostly_changes": ["O13–H24", "O5–H24"], "free_energy_at_25_C_kJ_per_mol": {"ωB97M-V": 1.6, "PBE0-D3(BJ)": 4.0, "r²SCAN-D4": -7.7, "LC-ωPBE-D3(BJ)": -3.8, "ωB97M-V in C-PCM": -2.6}, "energy_without_thermal_terms_by_ωB97M-V_kJ_per_mol": -66.7, "note": "By ωB97M-V, with the thermal terms, it lies under a neighbouring minimum, and so is no barrier from that side.", "centre": "Si6", "centre's_charge": 1.96, "centre's_neighbours": [{"atoms": "Si6–O5", "group": "OH(Si), which leaves", "length_ang": 1.846, "bond_order": 0.44, "charge": -0.91, "hydrogen_bonds_accepted": 0}, {"atoms": "Si6–F7", "group": "F", "length_ang": 1.682, "bond_order": 0.53, "charge": -0.64, "hydrogen_bonds_accepted": 0, "angle_from_the_leaving_atom": 173}, {"atoms": "Si6–F8", "group": "F", "length_ang": 1.694, "bond_order": 0.51, "charge": -0.62, "hydrogen_bonds_accepted": 0, "angle_from_the_leaving_atom": 86}, {"atoms": "Si6–F9", "group": "F", "length_ang": 1.676, "bond_order": 0.54, "charge": -0.63, "hydrogen_bonds_accepted": 0, "angle_from_the_leaving_atom": 92}, {"atoms": "Si6–O16", "group": "OH₂", "length_ang": 1.897, "bond_order": 0.39, "charge": -0.69, "hydrogen_bonds_accepted": 0, "angle_from_the_leaving_atom": 88}, {"atoms": "Si6–O18", "group": "OH", "length_ang": 1.738, "bond_order": 0.57, "charge": -0.87, "hydrogen_bonds_accepted": 1, "angle_from_the_leaving_atom": 90}], "other_changing_bonds": [{"atoms": "O5–H24", "length_ang": 1.156, "bond_order": 0.45}, {"atoms": "O13–H24", "length_ang": 1.267, "bond_order": 0.36}, {"atoms": "O15–H30", "length_ang": 1.03, "bond_order": 0.64}, {"atoms": "O18–H30", "length_ang": 1.519, "bond_order": 0.19}]}, {"point": "intermediate 5", "what": "an adduct", "molecules": "Si₂H₇O₆F₃ + H₂PO₄⁻ + 2 H₂O", "free_energy_at_25_C_kJ_per_mol": {"ωB97M-V": 6.9, "PBE0-D3(BJ)": 10.4, "r²SCAN-D4": -0.2, "LC-ωPBE-D3(BJ)": 2.5, "ωB97M-V in C-PCM": 4.1}, "energy_without_thermal_terms_by_ωB97M-V_kJ_per_mol": -68.1, "centre": "Si6", "centre's_charge": 1.96, "centre's_neighbours": [{"atoms": "Si6–O5", "group": "OH(Si), which leaves", "length_ang": 1.885, "bond_order": 0.4, "charge": -0.87, "hydrogen_bonds_accepted": 0}, {"atoms": "Si6–F7", "group": "F", "length_ang": 1.675, "bond_order": 0.54, "charge": -0.64, "hydrogen_bonds_accepted": 0, "angle_from_the_leaving_atom": 174}, {"atoms": "Si6–F8", "group": "F", "length_ang": 1.687, "bond_order": 0.51, "charge": -0.62, "hydrogen_bonds_accepted": 0, "angle_from_the_leaving_atom": 84}, {"atoms": "Si6–F9", "group": "F", "length_ang": 1.673, "bond_order": 0.54, "charge": -0.63, "hydrogen_bonds_accepted": 0, "angle_from_the_leaving_atom": 91}, {"atoms": "Si6–O16", "group": "OH₂", "length_ang": 1.889, "bond_order": 0.4, "charge": -0.69, "hydrogen_bonds_accepted": 0, "angle_from_the_leaving_atom": 88}, {"atoms": "Si6–O18", "group": "OH", "length_ang": 1.73, "bond_order": 0.59, "charge": -0.88, "hydrogen_bonds_accepted": 1, "angle_from_the_leaving_atom": 89}]}, {"point": "saddle 7", "what": "Between the two ends of its descents, H27 moves from O16 to O14.", "unstable_mode_per_cm": "473i", "that_mode_mostly_changes": ["O16–H27", "O14–H27"], "free_energy_at_25_C_kJ_per_mol": {"ωB97M-V": 17.7, "PBE0-D3(BJ)": 17.6, "r²SCAN-D4": 7.7, "LC-ωPBE-D3(BJ)": 12.1, "ωB97M-V in C-PCM": 15.9}, "energy_without_thermal_terms_by_ωB97M-V_kJ_per_mol": -53.4, "note": "By ωB97M-V, with the thermal terms, it lies under a neighbouring minimum, and so is no barrier from that side.", "centre": "Si6", "centre's_charge": 1.96, "centre's_neighbours": [{"atoms": "Si6–O5", "group": "OH(Si), which leaves", "length_ang": 1.99, "bond_order": 0.33, "charge": -0.85, "hydrogen_bonds_accepted": 0}, {"atoms": "Si6–F7", "group": "F", "length_ang": 1.682, "bond_order": 0.53, "charge": -0.63, "hydrogen_bonds_accepted": 0, "angle_from_the_leaving_atom": 87}, {"atoms": "Si6–F8", "group": "F", "length_ang": 1.683, "bond_order": 0.53, "charge": -0.64, "hydrogen_bonds_accepted": 0, "angle_from_the_leaving_atom": 85}, {"atoms": "Si6–F9", "group": "F", "length_ang": 1.675, "bond_order": 0.54, "charge": -0.64, "hydrogen_bonds_accepted": 0, "angle_from_the_leaving_atom": 177}, {"atoms": "Si6–O16", "group": "OH", "length_ang": 1.781, "bond_order": 0.51, "charge": -0.8, "hydrogen_bonds_accepted": 1, "angle_from_the_leaving_atom": 86}, {"atoms": "Si6–O18", "group": "OH", "length_ang": 1.763, "bond_order": 0.54, "charge": -0.84, "hydrogen_bonds_accepted": 2, "angle_from_the_leaving_atom": 89}], "other_changing_bonds": [{"atoms": "O14–H27", "length_ang": 1.157, "bond_order": 0.47}, {"atoms": "O16–H27", "length_ang": 1.261, "bond_order": 0.36}]}, {"point": "intermediate 6", "what": "an adduct", "molecules": "Si₂H₆O₆F₃⁻ + H₃PO₄ + 2 H₂O", "free_energy_at_25_C_kJ_per_mol": {"ωB97M-V": 20.2, "PBE0-D3(BJ)": 21.3, "r²SCAN-D4": 12.6, "LC-ωPBE-D3(BJ)": 15.7, "ωB97M-V in C-PCM": 17.8}, "energy_without_thermal_terms_by_ωB97M-V_kJ_per_mol": -55.7, "centre": "Si6", "centre's_charge": 1.95, "centre's_neighbours": [{"atoms": "Si6–O5", "group": "OH(Si), which leaves", "length_ang": 2.02, "bond_order": 0.31, "charge": -0.85, "hydrogen_bonds_accepted": 0}, {"atoms": "Si6–F7", "group": "F", "length_ang": 1.686, "bond_order": 0.53, "charge": -0.64, "hydrogen_bonds_accepted": 0, "angle_from_the_leaving_atom": 85}, {"atoms": "Si6–F8", "group": "F", "length_ang": 1.687, "bond_order": 0.53, "charge": -0.64, "hydrogen_bonds_accepted": 0, "angle_from_the_leaving_atom": 84}, {"atoms": "Si6–F9", "group": "F", "length_ang": 1.677, "bond_order": 0.54, "charge": -0.64, "hydrogen_bonds_accepted": 0, "angle_from_the_leaving_atom": 177}, {"atoms": "Si6–O16", "group": "OH", "length_ang": 1.753, "bond_order": 0.55, "charge": -0.85, "hydrogen_bonds_accepted": 1, "angle_from_the_leaving_atom": 86}, {"atoms": "Si6–O18", "group": "OH", "length_ang": 1.77, "bond_order": 0.53, "charge": -0.83, "hydrogen_bonds_accepted": 2, "angle_from_the_leaving_atom": 89}]}, {"point": "saddle 8", "what": "Between the two ends of its descents, Si6–O5 breaks.", "unstable_mode_per_cm": "62i", "that_mode_mostly_changes": ["O5–Si6"], "free_energy_at_25_C_kJ_per_mol": {"ωB97M-V": 22.9, "PBE0-D3(BJ)": 24.8, "r²SCAN-D4": 17.7, "LC-ωPBE-D3(BJ)": 21.3, "ωB97M-V in C-PCM": 21.5}, "energy_without_thermal_terms_by_ωB97M-V_kJ_per_mol": -55.1, "centre": "Si6", "centre's_charge": 1.98, "centre's_neighbours": [{"atoms": "Si6–O5", "group": "OH(Si), which leaves", "length_ang": 2.373, "bond_order": 0.17, "charge": -0.88, "hydrogen_bonds_accepted": 0}, {"atoms": "Si6–F7", "group": "F", "length_ang": 1.673, "bond_order": 0.55, "charge": -0.62, "hydrogen_bonds_accepted": 0, "angle_from_the_leaving_atom": 81}, {"atoms": "Si6–F8", "group": "F", "length_ang": 1.678, "bond_order": 0.54, "charge": -0.63, "hydrogen_bonds_accepted": 0, "angle_from_the_leaving_atom": 80}, {"atoms": "Si6–F9", "group": "F", "length_ang": 1.653, "bond_order": 0.56, "charge": -0.62, "hydrogen_bonds_accepted": 0, "angle_from_the_leaving_atom": 175}, {"atoms": "Si6–O16", "group": "OH", "length_ang": 1.724, "bond_order": 0.59, "charge": -0.85, "hydrogen_bonds_accepted": 1, "angle_from_the_leaving_atom": 82}, {"atoms": "Si6–O18", "group": "OH", "length_ang": 1.751, "bond_order": 0.56, "charge": -0.83, "hydrogen_bonds_accepted": 2, "angle_from_the_leaving_atom": 87}]}, "the products' complex"], "barrier_at_25_C_kJ_per_mol": {"ωB97M-V": 48.5, "PBE0-D3(BJ)": 53.3, "r²SCAN-D4": 51.4, "LC-ωPBE-D3(BJ)": 49.5, "ωB97M-V in C-PCM": 53.7}}, "a_third_path": {"mechanism": "associative: the centre takes a new group, and the bond breaks afterwards", "points": ["the reactants' complex", "saddle 1", "intermediate 1", "saddle 2", "intermediate 2", "saddle 5", "intermediate 4", "saddle 6", "intermediate 5", {"point": "saddle 9", "what": "Between the two ends of its descents, Si6–O5 breaks.", "unstable_mode_per_cm": "66i", "that_mode_mostly_changes": ["O5–Si6"], "free_energy_at_25_C_kJ_per_mol": {"ωB97M-V": 28.2, "PBE0-D3(BJ)": 30.2, "r²SCAN-D4": 22.5, "LC-ωPBE-D3(BJ)": 27.7, "ωB97M-V in C-PCM": 28.1}, "energy_without_thermal_terms_by_ωB97M-V_kJ_per_mol": -53.8, "centre": "Si6", "centre's_charge": 1.99, "centre's_neighbours": [{"atoms": "Si6–O5", "group": "OH(Si), which leaves", "length_ang": 2.301, "bond_order": 0.2, "charge": -0.87, "hydrogen_bonds_accepted": 0}, {"atoms": "Si6–F7", "group": "F", "length_ang": 1.662, "bond_order": 0.56, "charge": -0.62, "hydrogen_bonds_accepted": 0, "angle_from_the_leaving_atom": 85}, {"atoms": "Si6–F8", "group": "F", "length_ang": 1.661, "bond_order": 0.55, "charge": -0.62, "hydrogen_bonds_accepted": 0, "angle_from_the_leaving_atom": 79}, {"atoms": "Si6–F9", "group": "F", "length_ang": 1.644, "bond_order": 0.57, "charge": -0.62, "hydrogen_bonds_accepted": 0, "angle_from_the_leaving_atom": 175}, {"atoms": "Si6–O16", "group": "OH₂", "length_ang": 1.803, "bond_order": 0.48, "charge": -0.71, "hydrogen_bonds_accepted": 0, "angle_from_the_leaving_atom": 81}, {"atoms": "Si6–O18", "group": "OH", "length_ang": 1.725, "bond_order": 0.59, "charge": -0.85, "hydrogen_bonds_accepted": 2, "angle_from_the_leaving_atom": 87}]}, "the products' complex"], "barrier_at_25_C_kJ_per_mol": {"ωB97M-V": 53.8, "PBE0-D3(BJ)": 58.7, "r²SCAN-D4": 56.2, "LC-ωPBE-D3(BJ)": 55.9, "ωB97M-V in C-PCM": 60.3}}, "other_minima": [{"point": "intermediate 7", "what": "an adduct", "molecules": "Si₂H₅PO₈F₃⁻ + 4 H₂O", "free_energy_at_25_C_kJ_per_mol": {"ωB97M-V": -20.8, "PBE0-D3(BJ)": -23.2, "r²SCAN-D4": -25.5, "LC-ωPBE-D3(BJ)": -22.6, "ωB97M-V in C-PCM": -21.8}, "energy_without_thermal_terms_by_ωB97M-V_kJ_per_mol": -94.5, "centre": "Si6", "centre's_charge": 2.01, "centre's_neighbours": [{"atoms": "Si6–O5", "group": "O(Si), which leaves", "length_ang": 1.641, "bond_order": 0.69, "charge": -1.02, "hydrogen_bonds_accepted": 0}, {"atoms": "Si6–F7", "group": "F", "length_ang": 1.706, "bond_order": 0.5, "charge": -0.62, "hydrogen_bonds_accepted": 1, "angle_from_the_leaving_atom": 93}, {"atoms": "Si6–F8", "group": "F", "length_ang": 1.634, "bond_order": 0.61, "charge": -0.59, "hydrogen_bonds_accepted": 0, "angle_from_the_leaving_atom": 120}, {"atoms": "Si6–F9", "group": "F", "length_ang": 1.717, "bond_order": 0.48, "charge": -0.61, "hydrogen_bonds_accepted": 1, "angle_from_the_leaving_atom": 92}, {"atoms": "Si6–O13", "group": "O(P)", "length_ang": 1.679, "bond_order": 0.62, "charge": -0.98, "hydrogen_bonds_accepted": 0, "angle_from_the_leaving_atom": 118}]}], "net_reaction": {"about": "That bond's reaction with the neutral reagent, between separate molecules in the continuum with no explicit water, each at 1 mol/L but for water, which is pure. Against eight measured equilibria, ωB97M-V's net reactions are 28 kJ/mol (109%) too favourable for the four in which HF replaces a borate's OH, and 6 (47%) off on average for the rest.", "smiles": "O + O[Si](O)(O)O[Si](F)(F)F >> O[Si](F)(F)F + O[Si](O)(O)O", "free_energy_at_25_C_kJ_per_mol": {"ωB97M-V": -0.7, "PBE0-D3(BJ)": -0.2, "r²SCAN-D4": -0.9, "LC-ωPBE-D3(BJ)": 1.0, "CCSD(T)": 1.4, "ωB97M-V in C-PCM": 0.6}, "energy_without_thermal_terms_by_ωB97M-V_kJ_per_mol": 16.5}, "other_saddles_or_held_points": {"about": "These are the structures' own B3LYP-D4 energies, with no thermal terms, above the reactants' complex. None is on the paths above.", "list": [{"between": ["the reactants' complex", "intermediate 7"], "is_a_saddle": false, "energy_kJ_per_mol": 10.8, "changing_bonds_ang": ["Si–O 3.37"]}, {"between": ["intermediate 2", "an adduct"], "is_a_saddle": true, "energy_kJ_per_mol": 12.9, "changing_bonds_ang": ["Si–O 3.18"]}, {"between": ["the products' complex", "intermediate 2"], "is_a_saddle": true, "energy_kJ_per_mol": 29.1, "changing_bonds_ang": ["O–Si 2.18", "O–H 1.03", "O–H 1.50"]}]}, "starts_in_the_search": 9293, "doubts": ["Some of these results are doubtful; see the notes after them."], "series": ["Si–OSi(OH)₃, with OH or F on the centre, in which what changes is the number of F groups on the centre", "SiF–OSi(OH)₃, with F or OSi(OH)₃ on the centre, in which what changes is the number of OSi(OH)₃ groups on the centre", "SiF₃ bound to another Si through O, in which what changes is the group that leaves", "SiF₃ bound to a glass's dopant through O, in which what changes is the group that leaves", "MF₃–OM(OH)₃, in which what changes is the element M", "MF₃–OSi(OH)₃, in which what changes is the element M", "SiF₃–OSi(OH)₃ with each etchant"], "structures_ang": {"the separate cluster": ["O -0.281 1.280 1.276", "Si -0.908 -0.029 0.536", "O -2.305 0.234 -0.246", "O -1.263 -1.268 1.523", "O 0.275 -0.456 -0.522", "Si 1.671 -0.263 -1.237", "F 1.926 1.240 -1.670", "F 1.758 -1.148 -2.545", "F 2.882 -0.685 -0.307", "H -0.795 1.749 1.951", "H -2.367 0.950 -0.896", "H -0.592 -1.604 2.136"], "the reactants' complex": ["O 0.016 -1.106 -1.723", "Si -0.118 0.348 -2.430", "O -1.156 0.100 -3.662", "O 1.273 0.983 -2.957", "O -0.775 1.407 -1.354", "Si -1.297 2.408 -0.265", "F -0.161 3.206 0.498", "F -2.179 3.539 -0.960", "F -2.265 1.748 0.803", "O 2.670 2.421 -1.255", "O 0.220 0.472 1.441", "P 1.709 -0.087 1.261", "O 2.101 -0.741 2.665", "O 1.708 -1.162 0.198", "O 2.604 1.099 1.058", "O -2.207 -2.265 -0.596", "O 0.495 -2.800 3.167", "O -1.544 -1.471 1.885", "H 0.685 -1.166 -0.955", "H -1.366 0.834 -4.258", "H 1.817 1.543 -2.323", "H 2.235 3.272 -1.097", "H 2.635 1.942 -0.379", "H 1.561 -1.561 2.879", "H -1.441 -1.862 -1.073", "H -1.872 -1.782 0.997", "H -2.987 -1.805 -0.943", "H -0.302 -2.445 2.704", "H 0.740 -3.599 2.675", "H -0.469 -0.236 1.601", "H -2.330 -1.234 2.400"], "saddle 1": ["O 1.035 -0.513 -2.518", "Si 0.158 0.778 -2.960", "O -0.231 0.686 -4.545", "O 0.927 2.197 -2.816", "O -1.223 0.782 -2.064", "Si -2.212 1.292 -0.928", "F -1.602 1.715 0.484", "F -2.656 2.765 -1.441", "F -3.659 0.621 -0.870", "O 2.362 2.643 -0.637", "O 0.917 0.416 2.033", "P 1.775 -0.516 1.059", "O 2.368 -1.675 1.981", "O 0.853 -1.135 0.023", "O 2.923 0.298 0.549", "O -1.748 -0.796 0.054", "O 0.377 -2.991 3.149", "O -1.344 -0.860 2.752", "H 1.014 -0.775 -1.550", "H -0.718 -0.090 -4.858", "H 1.464 2.371 -1.988", "H 2.566 1.781 -0.183", "H 1.861 3.158 0.013", "H 1.655 -2.240 2.410", "H -0.758 -0.966 0.020", "H -1.745 -0.867 1.851", "H -2.159 -1.527 -0.432", "H -0.337 -2.317 3.058", "H 0.068 -3.757 2.640", "H 0.071 0.003 2.361", "H -2.003 -0.479 3.351"], "intermediate 1": ["O 3.202 1.785 -0.671", "Si 1.663 1.238 -0.594", "O 0.947 1.896 -1.897", "O 0.993 1.713 0.823", "O 1.557 -0.386 -0.627", "Si 1.499 -1.767 -1.490", "F 2.628 -2.895 -1.182", "F 2.377 -1.208 -2.796", "F 0.206 -2.030 -2.456", "O 1.205 -1.899 2.236", "O -2.313 0.792 0.051", "P -1.924 -0.402 1.031", "O -0.726 -0.008 1.862", "O -1.840 -1.656 0.211", "O -3.199 -0.607 1.988", "O 0.499 -2.597 -0.178", "O -1.367 3.164 0.580", "O -1.318 0.604 -2.571", "H 3.772 1.669 0.103", "H 0.105 1.463 -2.206", "H -0.434 2.878 0.711", "H 0.970 -2.511 2.950", "H 0.492 -1.211 2.230", "H 0.383 1.050 1.262", "H -0.460 -2.246 -0.086", "H 0.873 -2.471 0.753", "H -3.326 0.104 2.638", "H -2.002 1.720 0.319", "H -1.640 3.544 1.429", "H -1.067 -0.320 -2.734", "H -1.755 0.593 -1.691"], "saddle 2": ["O 1.123 3.471 -1.329", "Si 0.176 2.228 -0.847", "O 0.359 2.118 0.779", "O -1.367 2.542 -1.255", "O 0.645 0.825 -1.497", "Si 1.628 -0.366 -2.020", "F 2.607 -1.233 -1.013", "F 1.634 -0.858 -3.576", "F 2.908 0.679 -2.331", "O -3.011 0.528 -0.579", "O -1.476 -0.621 2.690", "P -0.490 -1.157 1.708", "O -0.005 -2.591 2.143", "O -1.062 -1.214 0.273", "O 0.868 -0.336 1.668", "O 1.870 -3.508 0.554", "O -1.729 2.101 2.394", "O 0.302 -1.531 -1.684", "H 1.292 3.585 -2.277", "H -0.452 2.229 1.364", "H -2.033 1.832 -1.039", "H -2.554 2.289 1.920", "H -3.567 0.779 0.174", "H 0.719 -2.981 1.552", "H -0.366 -1.389 -0.672", "H 2.167 -2.745 0.021", "H -2.371 -0.129 -0.216", "H 0.764 0.603 1.338", "H -1.735 1.122 2.543", "H 2.659 -3.800 1.038", "H 0.496 -2.470 -1.824"], "intermediate 2": ["O -1.265 0.675 -2.864", "Si -0.448 1.482 -1.690", "O -1.376 1.441 -0.350", "O -0.257 3.037 -2.159", "O 0.984 0.754 -1.441", "Si 2.351 1.031 -0.542", "F 1.983 2.691 -0.372", "F 3.724 1.440 -1.334", "F 2.809 -0.621 -0.707", "O 2.308 0.892 1.122", "O -1.065 -0.301 3.058", "P -1.228 -1.407 1.966", "O 0.168 -2.028 1.703", "O -2.002 -2.574 2.713", "O -1.938 -0.932 0.738", "O 0.889 -2.551 -0.635", "O -0.067 1.867 2.163", "O -1.522 -2.009 -1.785", "H -0.879 0.628 -3.752", "H -1.607 0.555 0.045", "H 0.482 3.499 -1.728", "H 0.835 1.593 1.871", "H 2.466 -0.004 1.457", "H 0.447 -2.259 0.711", "H -2.911 -2.356 2.986", "H 1.556 -1.857 -0.822", "H 0.098 -2.346 -1.197", "H -0.565 1.963 1.323", "H -0.663 0.593 2.723", "H -1.505 -1.185 -2.311", "H -1.802 -1.710 -0.891"], "saddle 3": ["O -1.031 -2.656 0.810", "Si -1.402 -1.425 -0.186", "O -2.306 -0.322 0.576", "O -2.252 -1.992 -1.460", "O 0.000 -0.683 -0.705", "Si 1.184 -1.167 -2.064", "F 0.337 -0.184 -3.057", "F 2.165 -1.673 -3.313", "F 0.601 -2.682 -1.886", "O 1.320 -2.010 2.089", "O 2.039 2.213 2.502", "P 0.825 1.632 1.872", "O 0.997 1.205 0.401", "O -0.367 2.674 1.963", "O 0.253 0.378 2.669", "O -0.126 2.543 -1.795", "O -2.130 2.282 0.000", "O 2.455 -0.567 -1.216", "H -0.207 -2.548 1.341", "H -2.298 0.634 0.309", "H -1.894 -2.745 -1.953", "H 1.678 -2.534 2.824", "H 0.724 -0.485 2.499", "H 0.373 0.219 -0.126", "H -1.535 2.437 -0.781", "H 2.040 -1.950 1.438", "H -0.128 1.800 -2.422", "H -2.912 2.843 -0.120", "H -1.093 2.548 1.286", "H 2.255 -0.010 -0.441", "H 0.437 2.224 -1.057"], "intermediate 3": ["O -1.039 -2.670 0.796", "Si -1.427 -1.443 -0.194", "O -2.333 -0.341 0.562", "O -2.254 -2.013 -1.478", "O -0.025 -0.686 -0.717", "Si 1.212 -1.171 -2.084", "F 0.345 -0.219 -3.080", "F 2.214 -1.680 -3.305", "F 0.634 -2.680 -1.877", "O 1.288 -2.006 2.085", "O 2.077 2.225 2.514", "P 0.867 1.656 1.860", "O 1.039 1.225 0.399", "O -0.314 2.716 1.951", "O 0.268 0.413 2.664", "O -0.122 2.540 -1.757", "O -2.129 2.263 0.029", "O 2.436 -0.524 -1.215", "H -0.220 -2.552 1.334", "H -2.310 0.621 0.313", "H -1.901 -2.779 -1.955", "H 1.633 -2.525 2.829", "H 0.714 -0.459 2.486", "H 0.319 0.159 -0.170", "H -1.535 2.421 -0.753", "H 2.016 -1.958 1.443", "H -0.123 1.814 -2.402", "H -2.913 2.820 -0.092", "H -1.056 2.571 1.297", "H 2.202 0.061 -0.464", "H 0.435 2.201 -1.020"], "saddle 4": ["O -1.076 -2.572 0.825", "Si -1.567 -1.403 -0.198", "O -2.539 -0.338 0.540", "O -2.409 -2.093 -1.417", "O -0.258 -0.591 -0.817", "Si 1.433 -1.344 -1.967", "F 0.854 -0.340 -3.075", "F 2.625 -1.993 -2.874", "F 0.598 -2.710 -1.812", "O 1.429 -1.965 1.793", "O 2.107 2.198 2.490", "P 0.901 1.647 1.810", "O 1.066 1.285 0.332", "O -0.292 2.687 1.962", "O 0.321 0.359 2.560", "O -0.178 2.676 -1.686", "O -2.172 2.283 0.096", "O 2.341 -0.764 -0.760", "H -0.193 -2.455 1.247", "H -2.461 0.632 0.340", "H -2.028 -2.871 -1.851", "H 1.952 -2.502 2.409", "H 0.789 -0.491 2.337", "H 0.085 0.211 -0.308", "H -1.585 2.466 -0.685", "H 2.011 -1.775 1.033", "H -0.165 2.054 -2.430", "H -2.930 2.883 0.025", "H -1.052 2.548 1.328", "H 1.997 0.020 -0.246", "H 0.397 2.256 -1.004"], "the products' complex": ["O 0.274 4.005 -0.200", "Si 0.085 2.464 0.315", "O -1.162 2.410 1.363", "O -0.297 1.588 -1.020", "O 1.489 1.945 0.968", "Si 2.220 -1.503 -1.068", "F 3.450 -1.405 -2.201", "F 3.234 -1.008 0.104", "F 2.041 -3.096 -1.322", "O 1.016 -0.288 2.464", "O -3.579 -1.986 -1.619", "P -2.314 -1.257 -1.342", "O -1.319 -1.475 -2.584", "O -1.550 -1.611 -0.072", "O -2.630 0.311 -1.325", "O 0.953 -1.594 0.213", "O -1.661 -0.126 2.169", "O 1.225 -0.479 -1.943", "H 0.461 4.694 0.455", "H -1.431 1.517 1.700", "H 0.318 0.881 -1.332", "H 0.039 -0.280 2.621", "H 1.440 -0.641 3.261", "H -0.413 -1.120 -2.427", "H 1.441 1.171 1.578", "H 1.082 -1.118 1.092", "H -0.065 -1.622 0.021", "H -1.735 -0.698 1.358", "H -2.404 -0.360 2.744", "H -1.812 0.864 -1.185", "H 1.606 -0.180 -2.785"], "saddle 5": ["O 2.977 -0.520 -0.621", "Si 1.606 -0.771 0.232", "O 0.529 -1.668 -0.638", "O 1.962 -1.652 1.547", "O 0.903 0.645 0.635", "Si 1.004 2.340 0.317", "F 1.095 3.909 -0.296", "F 2.593 2.159 -0.145", "F 1.072 2.799 1.881", "O -0.836 -0.428 -2.566", "O -3.693 -0.660 1.621", "P -2.351 -0.533 1.025", "O -2.266 0.373 -0.257", "O -1.815 -1.960 0.589", "O -1.311 0.068 2.055", "O 1.071 1.614 -2.645", "O -0.038 -3.055 2.695", "O -0.627 2.293 -0.162", "H 3.228 0.415 -0.714", "H 0.138 -1.265 -1.460", "H 1.245 -2.187 1.984", "H -1.570 -0.219 -1.953", "H -1.229 -0.886 -3.325", "H -1.609 1.174 -0.217", "H -0.944 -1.944 0.090", "H 0.356 0.943 -2.681", "H 0.636 2.441 -2.900", "H -0.803 -2.869 2.119", "H 0.091 -4.014 2.637", "H -0.434 0.323 1.650", "H -0.978 3.133 -0.496"], "intermediate 4": ["O 3.489 0.243 1.088", "Si 2.059 -0.414 0.621", "O 2.273 -1.232 -0.785", "O 1.671 -1.421 1.841", "O 0.879 0.709 0.436", "Si 0.873 2.245 -0.382", "F 0.735 3.640 -1.312", "F 2.470 2.044 -0.887", "F 1.285 3.113 0.988", "O -0.174 -1.170 -2.030", "O -1.931 -1.795 -0.126", "P -2.351 -0.557 0.622", "O -1.286 -0.182 1.748", "O -3.631 -0.972 1.482", "O -2.626 0.668 -0.217", "O 0.230 1.365 -1.885", "O -0.106 -3.328 1.195", "O -0.921 2.494 0.088", "H 3.756 1.021 0.573", "H 1.466 -1.338 -1.338", "H 1.031 -2.155 1.633", "H -0.871 -1.469 -1.380", "H -0.425 -1.517 -2.900", "H -0.450 0.197 1.352", "H -4.058 -0.235 1.952", "H 0.009 0.373 -1.953", "H -0.194 1.870 -2.595", "H -0.793 -2.826 0.688", "H 0.270 -3.957 0.561", "H -1.632 1.752 -0.070", "H -1.047 2.833 0.990"], "saddle 6": ["O 3.429 0.318 1.223", "Si 2.067 -0.415 0.705", "O 2.329 -1.191 -0.707", "O 1.658 -1.428 1.905", "O 0.812 0.671 0.495", "Si 0.798 2.279 -0.412", "F 0.845 3.641 -1.398", "F 2.403 1.921 -0.817", "F 1.251 3.118 0.965", "O -0.105 -1.258 -1.943", "O -1.986 -1.783 -0.090", "P -2.305 -0.529 0.674", "O -1.212 -0.035 1.619", "O -3.619 -0.847 1.519", "O -2.683 0.654 -0.297", "O 0.283 1.315 -1.963", "O -0.109 -3.314 1.209", "O -0.900 2.458 -0.087", "H 3.699 1.088 0.697", "H 1.526 -1.352 -1.256", "H 1.015 -2.158 1.681", "H -0.831 -1.526 -1.316", "H -0.319 -1.644 -2.806", "H -0.157 0.373 1.050", "H -3.937 -0.108 2.067", "H 0.076 0.323 -1.942", "H -0.412 1.746 -2.487", "H -0.807 -2.820 0.712", "H 0.276 -3.926 0.564", "H -1.999 1.423 -0.252", "H -1.083 3.010 0.686"], "intermediate 5": ["O 3.433 0.319 1.228", "Si 2.083 -0.431 0.713", "O 2.335 -1.198 -0.700", "O 1.662 -1.431 1.915", "O 0.821 0.665 0.499", "Si 0.804 2.298 -0.442", "F 0.859 3.653 -1.426", "F 2.381 1.877 -0.869", "F 1.311 3.116 0.926", "O -0.086 -1.241 -1.935", "O -1.960 -1.769 -0.105", "P -2.312 -0.533 0.681", "O -1.265 -0.045 1.661", "O -3.670 -0.889 1.447", "O -2.685 0.662 -0.291", "O 0.233 1.329 -1.960", "O -0.113 -3.297 1.223", "O -0.874 2.480 -0.063", "H 3.719 1.075 0.691", "H 1.530 -1.353 -1.251", "H 1.013 -2.159 1.693", "H -0.815 -1.503 -1.305", "H -0.299 -1.631 -2.796", "H -0.068 0.414 1.022", "H -4.013 -0.175 2.011", "H 0.070 0.325 -1.939", "H -0.521 1.731 -2.421", "H -0.802 -2.801 0.713", "H 0.272 -3.923 0.592", "H -2.006 1.421 -0.237", "H -1.034 3.015 0.727"], "saddle 7": ["O 1.208 3.326 -0.217", "Si 0.261 2.025 0.030", "O -0.747 2.313 1.262", "O -0.516 1.713 -1.373", "O 1.150 0.652 0.367", "Si 2.081 -0.691 -0.769", "F 3.045 0.579 -1.303", "F 3.060 -0.921 0.580", "F 2.911 -1.838 -1.665", "O 0.900 -0.204 2.777", "O -3.533 -2.200 -1.287", "P -2.328 -1.342 -1.221", "O -1.360 -1.617 -2.443", "O -1.466 -1.484 0.063", "O -2.779 0.183 -1.308", "O 0.916 -1.864 -0.105", "O -1.779 0.050 2.280", "O 0.914 -0.369 -2.050", "H 1.718 3.692 0.521", "H -1.233 1.546 1.667", "H -0.037 0.980 -1.859", "H -0.081 -0.165 2.858", "H 1.242 0.411 3.445", "H -0.449 -1.186 -2.350", "H 1.111 0.323 1.340", "H 1.214 -2.274 0.721", "H -0.325 -1.659 -0.019", "H -1.810 -0.562 1.504", "H -2.622 -0.041 2.747", "H -2.026 0.830 -1.301", "H 1.359 -0.203 -2.894"], "intermediate 6": ["O 1.766 3.021 -0.798", "Si 0.618 1.965 -0.332", "O -0.339 2.657 0.774", "O -0.193 1.507 -1.677", "O 1.262 0.566 0.303", "Si 1.951 -1.145 -0.521", "F 3.117 -0.167 -1.246", "F 2.878 -1.254 0.884", "F 2.597 -2.551 -1.165", "O 0.845 0.326 2.840", "O -3.842 -1.751 -1.061", "P -2.510 -1.113 -1.079", "O -1.544 -1.778 -2.130", "O -1.752 -1.152 0.296", "O -2.668 0.420 -1.457", "O 0.609 -1.931 0.290", "O -1.765 0.851 2.176", "O 0.873 -0.871 -1.898", "H 2.332 3.435 -0.130", "H -0.953 2.077 1.299", "H 0.167 0.628 -1.994", "H 1.002 -0.578 3.153", "H -0.134 0.441 2.847", "H -0.571 -1.480 -2.072", "H 1.151 0.440 1.312", "H 0.833 -2.227 1.184", "H -0.738 -1.477 0.296", "H -2.604 1.026 2.628", "H -1.932 0.120 1.537", "H -1.809 0.921 -1.523", "H 1.354 -0.926 -2.737"], "saddle 8": ["O 1.637 3.184 -0.826", "Si 0.613 2.031 -0.286", "O -0.419 2.698 0.777", "O -0.167 1.463 -1.615", "O 1.407 0.751 0.371", "Si 2.000 -1.337 -0.588", "F 3.164 -0.380 -1.314", "F 2.926 -1.383 0.810", "F 2.536 -2.782 -1.187", "O 0.846 0.308 2.921", "O -3.866 -1.706 -1.117", "P -2.523 -1.095 -1.119", "O -1.556 -1.782 -2.155", "O -1.787 -1.162 0.272", "O -2.635 0.441 -1.489", "O 0.626 -1.872 0.305", "O -1.764 0.821 2.184", "O 0.901 -0.953 -1.896", "H 2.195 3.654 -0.188", "H -0.994 2.088 1.309", "H 0.209 0.580 -1.887", "H 0.988 -0.618 3.171", "H -0.131 0.413 2.861", "H -0.579 -1.512 -2.089", "H 1.254 0.561 1.346", "H 0.835 -2.085 1.226", "H -0.781 -1.442 0.271", "H -2.592 0.976 2.663", "H -1.943 0.104 1.535", "H -1.760 0.923 -1.519", "H 1.361 -0.887 -2.747"], "saddle 9": ["O 0.931 3.595 -0.307", "Si 0.238 2.158 0.029", "O -0.791 2.341 1.267", "O -0.491 1.657 -1.346", "O 1.373 0.998 0.387", "Si 2.182 -0.804 -0.793", "F 3.197 0.308 -1.495", "F 3.144 -0.868 0.560", "F 2.795 -2.157 -1.497", "O 0.931 -0.499 2.595", "O -3.641 -2.136 -1.378", "P -2.402 -1.324 -1.249", "O -1.443 -1.624 -2.495", "O -1.561 -1.495 0.012", "O -2.815 0.220 -1.373", "O 0.932 -1.641 0.199", "O -1.705 0.011 2.205", "O 0.953 -0.480 -1.959", "H 1.341 4.103 0.409", "H -1.212 1.524 1.652", "H -0.012 0.877 -1.738", "H -0.035 -0.363 2.742", "H 1.339 -0.689 3.453", "H -0.521 -1.278 -2.354", "H 1.367 0.662 1.318", "H 1.021 -1.454 1.175", "H -0.095 -1.575 0.013", "H -1.783 -0.576 1.403", "H -2.532 -0.078 2.702", "H -2.041 0.837 -1.319", "H 1.337 -0.248 -2.819"], "intermediate 7": ["O -0.184 0.585 -2.049", "Si 0.589 1.910 -1.464", "O -0.517 3.007 -1.009", "O 1.450 2.665 -2.637", "O 1.567 1.478 -0.245", "Si 1.875 0.497 1.035", "F 1.231 1.614 2.151", "F 3.300 0.615 1.825", "F 2.613 -0.690 0.037", "O -1.093 -2.931 -0.516", "O -0.407 -0.595 3.758", "P -0.572 -0.849 2.312", "O 0.725 -0.656 1.447", "O -0.971 -2.346 2.034", "O -1.687 0.069 1.690", "O 1.028 -1.820 -1.804", "O -1.167 2.859 1.596", "O -2.356 -0.457 -0.707", "H 0.291 -0.287 -2.068", "H -0.819 2.987 -0.059", "H 2.056 2.137 -3.178", "H -0.280 -2.658 -1.012", "H -1.297 -3.838 -0.789", "H 1.719 -1.549 -1.159", "H -1.002 -2.619 1.061", "H -1.583 1.976 1.669", "H 1.494 -2.239 -2.543", "H -2.101 -1.405 -0.755", "H -0.262 2.675 1.916", "H -1.970 -0.133 0.712", "H -1.668 -0.003 -1.249"]}, "notes_on_the_results": {"doubts": ["For saddle 1: the surface is so flat that the vibrations don't confirm it as a saddle."]}, "run_times": ["search by a learned potential (OrbMol-v2) plus a model of solvation (31 atoms): 1,035 s on 32 vCPUs (AMD EPYC).", "convergence of saddles, with the descents to their ends, by B3LYP-D4 in C-PCM water, in PySCF, 14 runs (31 atoms): 181 to 1,773 s each on 16 vCPUs (AMD EPYC, Intel Xeon).", "relaxation of the lowest candidates by B3LYP-D4 in C-PCM water, in PySCF, 11 runs (31 atoms): 107 to 801 s each on 16 vCPUs (AMD EPYC, Intel Xeon).", "vibrations by B3LYP-D4 in C-PCM water, in PySCF, 18 runs (31 atoms): 941 to 1,807 s each on 32 vCPUs (AMD EPYC, Intel Xeon).", "def2-TZVPD single points in PySCF, in four functionals in SMD water, and in ωB97M-V also in C-PCM and a vacuum, 20 runs (31 atoms): 1,118 to 1,778 s each on 8 vCPUs (AMD EPYC, Intel Xeon).", "search by a learned potential (OrbMol-v2) plus a model of solvation, 2 runs (12 to 19 atoms): 83 to 856 s each on 16 vCPUs (AMD EPYC, Intel Xeon).", "relaxation of the lowest candidates by B3LYP-D4 in C-PCM water, in PySCF, 4 runs (3 to 12 atoms): 16 to 435 s each on 4 vCPUs (AMD EPYC).", "vibrations by B3LYP-D4 in C-PCM water, in PySCF, 2 runs (12 to 19 atoms): 113 to 264 s each on 16 vCPUs (AMD EPYC).", "relaxation of the lowest candidates by B3LYP-D4 in C-PCM water, in PySCF (19 atoms): 188 s on 8 vCPUs (AMD EPYC).", "search by a learned potential (OrbMol-v2) plus a model of solvation, 3 runs (3 to 9 atoms): 10 to 208 s each on 4 vCPUs (AMD EPYC).", "vibrations by B3LYP-D4 in C-PCM water, in PySCF, 3 runs (3 to 9 atoms): 7 to 62 s each on 4 vCPUs (AMD EPYC).", "def2-TZVPD single points in PySCF, in four functionals in SMD water, and in ωB97M-V also in C-PCM and a vacuum, 5 runs (3 to 19 atoms): 18 to 377 s each on 4 vCPUs (AMD EPYC, Intel Xeon)."]}